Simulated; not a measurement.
{"formula": "LaTeF", "space_group": "P-6m2", "property": "spin–orbit splittings at the band edges", "method": {"name": "r²SCAN with spin–orbit coupling", "program": "dft", "known_error": "In our tests on 11 semiconductors with no atom heavier than tellurium, r²SCAN's split-off energies were typically 5% under the measured ones (in Carrier and Wei, arXiv:cond-mat/0403409), while its gaps are usually too narrow, and its spin splittings have had only one test against measurement (Sakano et al., arXiv:1205.3005)."}, "notes": ["The bands, and so the gap, were made self-consistent with spin–orbit coupling, with no atom moved.", "The remaining notes are on the crystal's structure and ground state.", "With spin–orbit coupling a gap in r²SCAN is usually too narrow, so it needn't be nearer the real one than the gap without."], "caution": "Some of these results are doubtful; see the notes after them.", "structure": {"cell": {"a": 4.307, "c": 4.554}, "sites": [["La", "1a", 0, 0, 0], ["Te", "1d", "1/3", "2/3", 0.5], ["F", "1e", "2/3", "1/3", 0]], "relaxed_in": "r²SCAN", "starting_structure": "a calculated one from the Alexandria database"}, "values": {"r²SCAN_gap_without_the_coupling_eV": 1.06, "r²SCAN_gap_with_the_coupling_eV": 0.8, "valence_top_at": "Γ", "conduction_bottom_at": "Γ", "valence_spin_splitting_meV": 0, "valence_spin_splitting_coefficient_α_eV_Å": "under 0.05", "conduction_spin_splitting_meV": 0, "conduction_spin_splitting_coefficient_α_eV_Å": "under 0.05"}, "ground_state": {"method": "r²SCAN", "program": "dft", "energy_above_hull_meV_per_atom": 0, "magnetic_order": "none"}, "notes_on_the_results": {"notes": ["Without the coupling, the valence edge at Γ has three levels within 540 meV. With it, the second pair of levels there lies 267 meV lower than the first, and the third 1.12 eV lower. The closest fit to one threefold level has a split-off energy of 861 meV. That doesn't count as a value, since levels so far apart may be unrelated, and fit by chance.", "Without the coupling, the conduction edge isn't a threefold level that lies clear of the other bands, so it gets no split-off energy.", "Spins at the valence edge: the band's two branches lie within 1 meV of each other. Near Γ they have no splitting that is linear in k, or one with a coefficient under 0.05 eV Å. The fit gives about 0.018, which is too small to be resolved here.", "Spins at the conduction edge: the band's two branches lie within 1 meV of each other. Near Γ they have no splitting that is linear in k, or one with a coefficient under 0.05 eV Å.", "The remaining notes are on the crystal's structure and ground state.", "At its size, the gap in r²SCAN is typically 20 to 40% too narrow, by our tests, and can be under half the real one."]}, "run_times": {"this_property": ["r²SCAN+SOC single point with band energies (3 atoms, 135 k-points, with a search for the band edges over many further k-points): 12 s on 4 vCPUs (AMD EPYC)."]}}